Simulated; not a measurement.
{"title": "an adsorbed Cu atom taking I from the terrace, and leaving as CuI, on Cu(100) with 1 I on the cell's terrace", "sort": "a metal adatom's uptake of a ligand, and its desorption", "process": "chemical etching, by neutral molecules or atoms in a vacuum, with no ions, light or solvent", "equation": "*Cu + *I → CuI(g)", "notation": "A star marks an atom or group that is bound to the metal, and (g) one molecule in the gas. The adatom is written with every ligand that touches it, whether or not that also touches the terrace.", "surface": "Cu(100), with one Cu adatom as *Cu, and 1 further I on the terrace in each cell (1.0 per nm²). A learned potential relaxed 168 arrangements, and DFT 2 of the lowest that have just those ligands on the adatom, a further I near it and a whole terrace. The lowest that kept those ligands and the terrace in DFT is used, and another form may be lower.", "series": [{"series": "A metal's adatom takes a ligand from the terrace and desorbs (the element that it takes: I; the atoms of that element that it already has: 0; its other ligands, which are O atoms: 0; the atoms of that element on the cell's terrace: 1)", "what_changes": "the metal and its face", "here": "Cu on Cu(100)"}, {"series": "A metal's adatom takes a ligand from the terrace and desorbs (the metal and its face: Cu on Cu(100); the atoms of that element that it already has: 0; its other ligands, which are O atoms: 0; the atoms of that element on the cell's terrace: 1)", "what_changes": "the element that it takes", "here": "I"}, {"series": "A metal's adatom takes a ligand from the terrace and desorbs (the metal and its face: Cu on Cu(100); the element that it takes: I; its other ligands, which are O atoms: 0; the atoms of that element on the cell's terrace: 1)", "what_changes": "the atoms of that element that it already has", "here": 0}], "method": {"slab": "The slab was cut from the bulk crystal, with 4 atomic layers. The lowest 2 are held at the bulk's places. For this record DFT relaxed all but the 32 held atoms of the slab's 66 (Cu₆₅I), in a periodic cell of 10.07 by 10.07 Å at 90° (1.01 nm²) that is 20 Å high.", "dft": "Plane-wave PAW DFT, with a cutoff of 510 eV (around which the plane waves fade out), a 4×4 mesh of k-points shifted from Γ by 0.5 and 0.5 of a step, Gaussian smearing of 0.2 eV and a dipole correction. Each gas is one molecule in a box, at the same cutoff. Structures were converged on r²SCAN+rVV10's own forces, to 0.03 eV/Å unless a doubt says otherwise, by our optimiser, in which a learned potential only chooses the next point. Each energy is then a single point with a search for lower electronic states, magnetic ones included. The values in rev-vdW-DF2 and RPBE are such single points on r²SCAN+rVV10's structures, and not those methods' own minima or saddles. RPBE has no dispersion term, so can put a state that dispersion binds, as it does a large adsorbed molecule, far too high.", "search": "Paths were searched with the potential PET-MAD (PET-MAD-S 1.6, learned from r²SCAN without spin), with D3(BJ) added. From 2 choices of reacting atoms it relaxed 96 poses with the bonds half made, tried to climb from 4 of them to saddles, and drove the bonds from 10 other starts, and found 14 paths, repeats included. The choices were of these sorts: with I pulled along the terrace; with I pulled off the terrace. 5 of the lowest paths were then tried in DFT. Each saddle has a negative curvature in DFT, and was followed down on both sides. A lower path, or another reaction altogether, may exist. Beside those counts, a second search from 24 new starts, with another learned potential, offered DFT two further paths. DFT's choice at that stage came from it. The path from those searches leaves out a move of over 1 Å on the terrace. So a learned potential tried 50 hops, turns and uptakes, in search of a whole route, with any minima that the terrace's symmetry or an exchange of like atoms relates taken as one. DFT sized 3 routes, by a few steps of relaxation at new minima, and across the proposed modes of new saddles. The record gives the best that DFT then followed, with each saddle converged and followed down on both sides. ", "zero_point_terms": "They are harmonic, from the vibrations of 10 atoms at and around the reacting bonds, with all the others held.", "warnings": "The optimiser's points go through the program's interface for dynamics, which can warn of a trajectory's energy whenever the search jumps to an unrelated structure. A real change of electronic state at a given structure shows against its single point, and is then listed as a doubt."}, "known_errors": ["This sort of step hasn't been checked against measurements. In a related check of 14 measured bonds of H, O, Cl and I atoms to metals, r²SCAN+rVV10 overbound by a mean 12% (28% in the four with a halogen), where RPBE erred by 5%.", "In 25 such steps whose site and path were searched again, from other seeds and harder, the barrier moved by a mean 0.09 eV (16%). It fell by 0.1 to 0.2 eV in four, and rose by 0.1 to 0.5 eV in six. ", "Energies are electronic ones, extrapolated to no smearing, with no zero-point, thermal or entropy terms and no spin–orbit coupling. They hold for this slab and coverage, and the slab's size wasn't varied for this case.", "The adatom stands for one that a step edge, an ion or earlier etching has supplied, and the cost of making it isn't included. Real metals often etch through a thicker reacted layer, or as dimers and trimers, which weren't calculated."], "reacting_bonds": {"mechanism_searched": "The adatom binds one more I, which may also stay bound to the terrace. The path ends at the adsorbed CuI, if that has a minimum, and the desorption is then given only as an energy.", "bonds_to_form": ["Cu65–I66"], "bonds_free_to_break_or_stay": ["Cu51–I66", "Cu52–I66", "Cu63–I66", "Cu64–I66"]}, "outcome": "One saddle was found on the path. The step's largest rise is from the surface before the step to the products apart. The barrier's saddle is that of the approach across the terrace, with the new bond's atoms still 3.9 Å apart. At the path's end the new ligand is on 4 terrace atoms.", "values": [{"quantity": "barrier", "definition": "The energy of the saddle less that of the surface before the step.", "eV": {"r²SCAN+rVV10": 0.24, "rev-vdW-DF2": 0.2, "RPBE": 0.15}, "agreement": "The slab's 2 methods with dispersion span 0.04 eV, or 17% of r²SCAN+rVV10's value.", "zero_point_term_to_add_eV": {"r²SCAN+rVV10": 0.0}}, {"quantity": "reverse barrier", "definition": "The energy of the saddle less that of the path's end.", "eV": {"r²SCAN+rVV10": 0.16, "rev-vdW-DF2": 0.11, "RPBE": 0.08}, "agreement": "The slab's 2 methods with dispersion span 0.05 eV, or 31% of r²SCAN+rVV10's value.", "zero_point_term_to_add_eV": {"r²SCAN+rVV10": 0.0}}, {"quantity": "largest rise", "definition": "Each method's own largest rise from one state to a later one, between the reactants and the products, among the states that it calculated. In r²SCAN+rVV10 it's from the surface before the step to the products apart.", "eV": {"r²SCAN+rVV10": 3.65, "rev-vdW-DF2": 3.06, "RPBE": 2.08}, "agreement": "The slab's 2 methods with dispersion span 0.59 eV, or 16% of r²SCAN+rVV10's value.", "zero_point_term_to_add_eV": {"r²SCAN+rVV10": -0.03}}, {"quantity": "reaction energy", "definition": "The energy of the products apart less that of the surface before the step. It's negative where the step releases energy. The surface after was relaxed from an earlier path's end, and may not be in its lowest form.", "eV": {"r²SCAN+rVV10": 3.65, "rev-vdW-DF2": 3.06, "RPBE": 2.08}, "agreement": "The slab's 2 methods with dispersion agree on the sign, and span 0.59 eV, or 16% of r²SCAN+rVV10's value. RPBE, without dispersion, has the same sign as r²SCAN+rVV10.", "zero_point_term_to_add_eV": {"r²SCAN+rVV10": -0.03}}, {"quantity": "reaction energy before anything leaves", "definition": "The energy of the path's end less that of the surface before the step. The path's end may not be the adsorbed product's lowest form.", "eV": {"r²SCAN+rVV10": 0.08, "rev-vdW-DF2": 0.09, "RPBE": 0.07}, "agreement": "The slab's 2 methods with dispersion agree on the sign, and span 0.01 eV. RPBE, without dispersion, has the same sign as r²SCAN+rVV10.", "zero_point_term_to_add_eV": {"r²SCAN+rVV10": 0.0}}, {"quantity": "desorption energy of what leaves", "definition": "The energy of the products apart less that of the path's end. It includes the surface's relaxation afterwards, and no barrier to it was searched for. The path's end may not be the adsorbed product's lowest form.", "eV": {"r²SCAN+rVV10": 3.57, "rev-vdW-DF2": 2.96, "RPBE": 2.01}, "agreement": "The slab's 2 methods with dispersion agree on the sign, and span 0.61 eV, or 17% of r²SCAN+rVV10's value. RPBE, without dispersion, has the same sign as r²SCAN+rVV10.", "zero_point_term_to_add_eV": {"r²SCAN+rVV10": -0.02}}], "rate_constants": {"about": "log₁₀ of rates in s⁻¹ over one saddle at one site, by harmonic transition-state theory. Each takes its method's energies, and r²SCAN+rVV10's quantum vibrations of the atoms that the zero-point terms cover, with those under 50 cm⁻¹ raised to that. The spread is that of the methods with dispersion. It isn't the whole error, since tunnelling, other paths, anharmonic motion and the other atoms' entropy are left out. None is given where a barrier is too low for the theory, or from a molecule that the method binds by under 3kT. They haven't been checked against measurements, and aren't rates of growth or etching.", "tables": [{"of": "From the surface before the step over the saddle. The products lie above this saddle, so the whole step can be far slower.", "rates": [{"celsius": 25, "log10_per_second": {"r²SCAN+rVV10": 8.1, "rev-vdW-DF2": 8.8, "RPBE": 9.6}, "spread_in_decades": 0.7}, {"celsius": 250, "log10_per_second": {"r²SCAN+rVV10": 9.9, "rev-vdW-DF2": 10.3, "RPBE": 10.7}, "spread_in_decades": 0.4}, {"celsius": 600, "log10_per_second": {"r²SCAN+rVV10": 10.8, "rev-vdW-DF2": 11.1, "RPBE": 11.3}, "spread_in_decades": 0.3}]}, {"of": "Backwards from the path's end over the saddle.", "rates": [{"celsius": 25, "log10_per_second": {"r²SCAN+rVV10": 9.4, "rev-vdW-DF2": 10.3, "RPBE": 10.8}, "spread_in_decades": 0.9}, {"celsius": 250, "log10_per_second": {"r²SCAN+rVV10": 10.5, "rev-vdW-DF2": 11.1, "RPBE": 11.4}, "spread_in_decades": 0.6}, {"celsius": 600, "log10_per_second": {"r²SCAN+rVV10": 11.2, "rev-vdW-DF2": 11.5, "RPBE": 11.7}, "spread_in_decades": 0.3}]}]}, "notes": ["A separate search found no form of the adsorbed product that lies more than 0.05 eV below the path's end in r²SCAN+rVV10."], "states": {"about": "All of these are r²SCAN+rVV10's, unless a key names another method. An atom's number is its place in the cell, and a bonded neighbour is any atom within about 1.3 times the sum of the covalent radii, which at a saddle can be a mere contact. Energies count from the surface before the step, with any arriving gas far away. An imaginary wavenumber is from DFT's curvature along a direction that the optimiser's model gave, so its size is a lower limit. Where a molecule has no bound empty level, its LUMO is a state of its box. A d band's centre is taken from 10 eV below the Fermi level to 5 eV above. The dipole is the whole cell's, and is positive where its positive end is on top.", "in_order": [{"state": "the surface before the step", "is": "a minimum", "energy_eV": 0.0, "lengths_Å": {"Cu65–I66": 5.05, "Cu51–I66": 2.7, "Cu52–I66": 2.71, "Cu63–I66": 2.7, "Cu64–I66": 2.71}, "bonded_neighbours_Å": {"Cu51": "8 Cu at 2.47 to 2.59, I66 2.70", "Cu52": "8 Cu at 2.47 to 2.58, I66 2.71", "Cu63": "8 Cu at 2.47 to 2.59, I66 2.70", "Cu64": "8 Cu at 2.47 to 2.58, I66 2.71", "Cu65": "Cu61 2.38, Cu49 2.38, Cu62 2.38, Cu50 2.38", "I66": "Cu51 2.70, Cu63 2.70, Cu52 2.71, Cu64 2.71"}, "bader_charges_e": {"Cu51": 0.08, "Cu52": 0.08, "Cu63": 0.08, "Cu64": 0.08, "Cu65": -0.02, "I66": -0.33}, "work_function_eV": 4.41, "d_band_centres_from_the_fermi_level_eV": {"Cu51": -2.71, "Cu52": -2.71, "Cu63": -2.71, "Cu64": -2.71, "Cu65": -2.24}, "dipole_e_Å": 0.13}, {"state": "the path's start", "is": "a minimum", "energy_eV": 0.0, "lengths_Å": {"Cu65–I66": 5.05, "Cu51–I66": 2.7, "Cu52–I66": 2.71, "Cu63–I66": 2.7, "Cu64–I66": 2.71}}, {"state": "the saddle", "is": "a saddle", "energy_eV": 0.24, "lengths_Å": {"Cu65–I66": 3.88, "Cu51–I66": 3.61, "Cu52–I66": 2.58, "Cu63–I66": 3.61, "Cu64–I66": 2.58}, "angles_deg": {"Cu51–I66–Cu65": 125, "Cu52–I66–Cu65": 81, "Cu63–I66–Cu65": 125, "Cu64–I66–Cu65": 81}, "imaginary_wavenumber_per_cm": 31, "bonded_neighbours_Å": {"Cu51": "8 Cu at 2.47 to 2.53", "Cu52": "8 Cu at 2.48 to 2.64, I66 2.58", "Cu63": "8 Cu at 2.47 to 2.53", "Cu64": "8 Cu at 2.48 to 2.64, I66 2.58", "Cu65": "Cu50 2.39, Cu62 2.39, Cu61 2.39, Cu49 2.39", "I66": "Cu52 2.58, Cu64 2.58"}, "bader_charges_e": {"Cu51": 0.01, "Cu52": 0.09, "Cu63": 0.01, "Cu64": 0.09, "Cu65": 0.0, "I66": -0.36}, "work_function_eV": 4.58, "dipole_e_Å": 0.03}, {"state": "the path's end", "is": "a minimum", "energy_eV": 0.08, "lengths_Å": {"Cu65–I66": 2.71, "Cu51–I66": 4.43, "Cu52–I66": 2.76, "Cu63–I66": 4.43, "Cu64–I66": 2.76}, "bonded_neighbours_Å": {"Cu51": "8 Cu at 2.48 to 2.52", "Cu52": "8 Cu at 2.49 to 2.57, I66 2.76", "Cu63": "8 Cu at 2.48 to 2.52", "Cu64": "8 Cu at 2.49 to 2.57, I66 2.76", "Cu65": "Cu49 2.38, Cu61 2.38, Cu62 2.41, Cu50 2.41, I66 2.71", "I66": "Cu65 2.71, Cu52 2.76, Cu64 2.76, Cu49 2.98, Cu61 2.98"}, "bader_charges_e": {"Cu51": -0.02, "Cu52": 0.07, "Cu63": -0.02, "Cu64": 0.07, "Cu65": 0.07, "I66": -0.33}, "work_function_eV": 4.47, "dipole_e_Å": 0.1, "other_bonds_since_the_reactants": "Cu49–I66 and Cu61–I66 formed"}, {"state": "the surface after the step", "is": "a minimum", "bonded_neighbours_Å": {"Cu51": "8 Cu at 2.49 to 2.52", "Cu52": "8 Cu at 2.49 to 2.52", "Cu63": "8 Cu at 2.49 to 2.52", "Cu64": "8 Cu at 2.49 to 2.52"}, "bader_charges_e": {"Cu51": -0.02, "Cu52": -0.02, "Cu63": -0.02, "Cu64": -0.02}, "work_function_eV": 4.66, "dipole_e_Å": 0.01}, {"state": "the leaving gas", "is": "a molecule of CuI", "lengths_Å": {"Cu65–I66": 2.32}, "bonded_neighbours_Å": {"Cu65": "I66 2.32", "I66": "Cu65 2.32"}, "bader_charges_e": {"Cu65": 0.35, "I66": -0.35}, "homo_lumo_gap_eV": {"r²SCAN+rVV10": 2.35}}]}, "structures": {"about": "Positions in Å of the reacting groups and the atoms that hold them, with the vacuum along +z. The minima and saddles are r²SCAN+rVV10's. The slab is periodic in its plane, so two bonded atoms may be printed a cell apart.", "the path's start": "Cu49 5.06 5.04 11.33; Cu50 5.05 7.55 11.33; Cu51 5.07 -0.03 11.37; Cu52 5.07 2.54 11.37; Cu61 2.50 5.03 11.33; Cu62 2.50 7.55 11.33; Cu63 2.48 -0.02 11.37; Cu64 2.48 2.54 11.37; Cu65 3.77 6.29 12.90; I66 3.78 1.25 13.37", "the saddle": "Cu49 5.06 5.05 11.34; Cu50 5.05 7.57 11.34; Cu51 5.04 -0.02 11.32; Cu52 5.09 2.51 11.38; Cu61 2.49 5.05 11.34; Cu62 2.50 7.57 11.34; Cu63 2.51 -0.02 11.32; Cu64 2.46 2.51 11.38; Cu65 3.78 6.30 12.91; I66 3.78 2.48 13.60", "the path's end": "Cu49 5.10 5.03 11.32; Cu50 5.04 7.57 11.35; Cu51 5.03 -0.01 11.31; Cu52 5.06 2.50 11.38; Cu61 2.45 5.03 11.32; Cu62 2.52 7.57 11.35; Cu63 2.52 -0.01 11.31; Cu64 2.49 2.50 11.38; Cu65 3.78 6.22 12.90; I66 3.78 3.59 13.56"}, "run_times": ["search for an adatom's site with the learned potential PET-MAD and D3(BJ), 2 runs (66 atoms): 127 to 194 s each on 16 vCPUs (AMD EPYC).", "r²SCAN+rVV10 relaxation, with the learned potential PET-MAD choosing the steps, 6 runs (64 to 66 atoms): 81 to 227 s each on 16 vCPUs (AMD EPYC, AMD EPYC 9755).", "r²SCAN+rVV10 single point, with a search for lower electronic states, 10 runs (64 to 66 atoms): 429 to 1,004 s each on 16 vCPUs (AMD EPYC, AMD EPYC 9755, Intel Xeon, Intel Xeon 6975P-C).", "r²SCAN+rVV10 relaxations of a molecule in the DFT code, from several shapes and spins (2 atoms): 741 s on 8 vCPUs (AMD EPYC).", "search for the step's paths with the learned potential PET-MAD and D3(BJ) (66 atoms): 223 s on 16 vCPUs (Intel Xeon).", "starts for a second search with the learned potential PET-MAD and D3(BJ) (66 atoms): 213 s on 8 vCPUs (AMD EPYC).", "searches for saddles and their ends with a learned potential, and not DFT, 6 runs (66 atoms): 4 to 28 s each on one shared H100.", "single points on a second search's paths with the learned potential PET-MAD and D3(BJ) (66 atoms): 25 s on 4 vCPUs (Intel Xeon).", "r²SCAN+rVV10 search for saddles and their ends in the DFT code, with the learned potential PET-MAD choosing the steps, 2 runs (66 atoms): 1,336 to 1,371 s each on 16 vCPUs (AMD EPYC, AMD EPYC 9755).", "r²SCAN+rVV10 relaxation of a molecule in the DFT code, with the learned potential PET-MAD choosing the steps, 2 runs (2 atoms): 28 to 42 s each on 8 vCPUs (AMD EPYC, Intel Xeon).", "r²SCAN+rVV10 single point of a molecule in the DFT code, with a search for lower electronic states, 2 runs (2 atoms): 24 to 59 s each on 8 vCPUs (AMD EPYC, Intel Xeon).", "rev-vdW-DF2 single point of a molecule in the DFT code, with a search for lower electronic states (2 atoms): 21 s on 8 vCPUs (AMD EPYC).", "RPBE single point of a molecule in the DFT code, with a search for lower electronic states (2 atoms): 13 s on 8 vCPUs (AMD EPYC).", "rev-vdW-DF2 single point, with a search for lower electronic states, 2 runs (66 atoms): 243 to 384 s each on 16 vCPUs (AMD EPYC, Intel Xeon).", "RPBE single point, with a search for lower electronic states, 2 runs (66 atoms): 262 to 562 s each on 16 vCPUs (AMD EPYC, AMD EPYC 9755).", "rev-vdW-DF2 single points on 3 structures in the DFT code, with a search for lower electronic states (66 atoms): 1,417 s on 16 vCPUs (Intel Xeon).", "RPBE single points on 3 structures in the DFT code, with a search for lower electronic states (66 atoms): 900 s on 16 vCPUs (Intel Xeon).", "r²SCAN+rVV10 force constants by finite differences in the DFT code, 6 runs (64 to 66 atoms): 1,563 to 2,629 s each on 16 vCPUs (AMD EPYC, AMD EPYC 9755, Intel Xeon, Intel Xeon 6975P-C).", "r²SCAN+rVV10 force constants by finite differences in the DFT code (2 atoms): 41 s on 8 vCPUs (AMD EPYC).", "relaxations with a learned potential, and not DFT (66 atoms): 1 s on one shared H100.", "r²SCAN+rVV10 rough relaxation of a proposed saddle across its mode in the DFT code, with the learned potential PET-MAD choosing the steps, 5 runs (66 atoms): 122 to 222 s each on 16 vCPUs (AMD EPYC 9755, Intel Xeon, Intel Xeon 6975P-C, Intel Xeon Platinum 8488C).", "r²SCAN+rVV10 rough relaxation of a proposed minimum in the DFT code, with the learned potential PET-MAD choosing the steps (66 atoms): 147 s on 16 vCPUs (AMD EPYC 9755).", "rev-vdW-DF2 single points on 2 structures in the DFT code, with a search for lower electronic states (66 atoms): 865 s on 16 vCPUs (AMD EPYC 9755).", "RPBE single points on 2 structures in the DFT code, with a search for lower electronic states (66 atoms): 890 s on 16 vCPUs (AMD EPYC 9755)."]}